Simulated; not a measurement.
{"formula": "La7Pt4Au", "space_group": "Cm", "property": "electric field gradients and quadrupole couplings", "method": {"name": "r²SCAN", "program": "dft", "known_error": "These runs use's own PAW data, which differ from the ground state's."}, "notes": ["The gradients are for atoms at rest. Vzz is the tensor's principal value of largest size. A coupling is the size of eQVzz/h, for the isotope's tabulated quadrupole moment Q (Stone, IAEA, INDC(NDS)-0833, 2021). A site's number counts its element's sites in the structure's order.", "Spin–orbit coupling is left out, which can move the gradients at and beside Pt and Au. In our tests it moved some heavy elements' by next to nothing, and Bi's in Bi₂Se₃ by over half."], "caution": "Some of these results are doubtful; see the notes after them.", "structure": {"cell": {"a": 14.132, "b": 4.113, "c": 12.815, "beta": 103.29}, "sites": [["La", "2a", 0, 0, 0], ["La", "2a", 0.0881, 0, 0.5749], ["La", "2a", 0.2912, 0, 0.4328], ["La", "2a", 0.3914, 0, 0.7351], ["La", "2a", 0.5469, 0, 0.2788], ["La", "2a", 0.7012, 0, 0.8368], ["La", "2a", 0.7814, 0, 0.1388], ["Pt", "2a", 0.0462, 0, 0.7877], ["Pt", "2a", 0.1608, 0, 0.2075], ["Pt", "2a", 0.347, 0, 0.9661], ["Pt", "2a", 0.7419, 0, 0.6059], ["Au", "2a", 0.9251, 0, 0.366]], "relaxed_in": "r²SCAN", "starting_structure": "a calculated one from the Alexandria database"}, "values": {"sites": {"La1": {"Vzz_1e21_V_per_m2": -8.74, "asymmetry": 0.13, "isotope": "139La", "quadrupole_coupling_size_MHz": 43.5, "highest_NQR_line_MHz": 9.31}, "La2": {"Vzz_1e21_V_per_m2": -8.67, "asymmetry": 0.04, "isotope": "139La", "quadrupole_coupling_size_MHz": 43.2, "highest_NQR_line_MHz": 9.25}, "La3": {"Vzz_1e21_V_per_m2": -4.98, "asymmetry": 0.94, "isotope": "139La", "quadrupole_coupling_size_MHz": 24.8, "highest_NQR_line_MHz": 4.81}, "La4": {"Vzz_1e21_V_per_m2": 8.04, "asymmetry": 0.33, "isotope": "139La", "quadrupole_coupling_size_MHz": 40.1, "highest_NQR_line_MHz": 8.49}, "La5": {"Vzz_1e21_V_per_m2": 8.44, "asymmetry": 0.16, "isotope": "139La", "quadrupole_coupling_size_MHz": 42.1, "highest_NQR_line_MHz": 8.99}, "La6": {"Vzz_1e21_V_per_m2": 7.71, "asymmetry": 0.4, "isotope": "139La", "quadrupole_coupling_size_MHz": 38.4, "highest_NQR_line_MHz": 8.09}, "La7": {"Vzz_1e21_V_per_m2": 5.04, "asymmetry": 0.71, "isotope": "139La", "quadrupole_coupling_size_MHz": 25.1, "highest_NQR_line_MHz": 5.1}, "Pt1": {"Vzz_1e21_V_per_m2": 1.78, "asymmetry": 0.18}, "Pt2": {"Vzz_1e21_V_per_m2": -22.1, "asymmetry": 0.06}, "Pt3": {"Vzz_1e21_V_per_m2": -24.3, "asymmetry": 0.04}, "Pt4": {"Vzz_1e21_V_per_m2": -21.1, "asymmetry": 0.07}, "Au": {"Vzz_1e21_V_per_m2": -13.5, "asymmetry": 0.25, "Vzz_axis": "towards a neighbouring La", "isotope": "197Au", "quadrupole_coupling_size_MHz": 179, "highest_NQR_line_MHz": 90.5}}}, "ground_state": {"method": "r²SCAN", "program": "dft", "energy_above_hull_meV_per_atom": 45, "magnetic_order": "none"}, "notes_on_the_results": {"notes": ["By Löwdin's projections in the DFT code, Au's d orbitals hold 9.55 electrons, and dxy + dx²−y² − (dxz + dyz)/2 − dz² is 0.00, with z along the axis of Vzz. These counts move charge from anions to cations, so they compare only between sites with like neighbours, and to about 0.03 electron. A positive imbalance makes Vzz more positive, but uneven p orbitals, which aren't counted, often outweigh it.", "The gradient at Pt1, Pt2, Pt3 and Pt4 is what is left of large parts that cancel.", "The gradient at Au is less sure than the known error says. Those of linear gold(I) were 11 to 38% too small, and those of square-planar gold(III) up to 1.9 mm/s off, most of all where the measured one is near zero.", "At La1, La2, La3, La4, La5, La6, La7, Pt1, Pt2, Pt3 and Pt4, a coarser mesh of k-points may change the gradient by up to a quarter, or by 0.04 × 10²¹ V/m² where it is small.", "We haven't compared a gradient at Pt1, Pt2, Pt3 and Pt4 with measurement, so the known error doesn't cover it.", "Where the asymmetry is near 1, Vzz's sign and axis say little."]}, "run_times": {"this_property": ["r²SCAN single point with electric field gradients (12 atoms, 540 k-points): 64 s on 16 vCPUs (Intel Xeon).", "r²SCAN single point with electric field gradients on a coarser k-mesh as a check (12 atoms, 240 k-points): 73 s on 4 vCPUs (Intel Xeon).", "r²SCAN single point (12 atoms, 240 k-points): 61 s on 16 vCPUs (Intel Xeon).", "Together these used 38 vCPU-minutes."]}}